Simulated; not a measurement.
{"formula": "Cs3LiPu2Cl9", "space_group": "P-3m1", "property": "relaxed structure and formation energy", "method": {"name": "r²SCAN+U (U = 1 eV on Pu)", "program": "dft", "known_error": "On 18 oxides and halides of Np and Pu in our tests, each left out of the fit of its elements' energies, it missed measured formation enthalpies by 0.04 eV per atom on average, but, partly against estimated enthalpies, it put some halides 0.05 to 0.27 too low."}, "notes": ["A learned potential took the relaxation's first steps, and DFT finished it. No distortion of lower symmetry was looked for, except any that an order of spins or orbitals brings, so the crystal may be unstable against one.", "The values with spin–orbit coupling rest on a further run, with no atom moved and the spins started along c. All the others leave it out.", "The hull is built from a list of measured and predicted phases of these elements, in the same method. Most of those were relaxed by a learned potential and then loosely by DFT, which in a few left the potential's cell as it was.", "The energies of the metals with a U, and of O₂, F₂ and Cl₂, each have a shift that is fitted to measured formation enthalpies.", "The density takes Pu's mass number as 244.", "The states at the Fermi level are averaged over about 0.1 eV.", "A label such as Cs1 counts that element's sites, in the structure's order.", "The formation energy is relative to bcc Cs, bcc Li, Pu's fitted energy and Cl₂'s fitted energy.", "Our list of phases has no other structure of this formula, so none was compared.", "In our tests, r²SCAN+U put plutonium's dihalides, Pu₂Cl₅ and Pu₂Br₅ 40 to 110 meV per atom below mixtures of the metal and the trihalide. That is doubtful, since a study of the phase diagram of Pu and PuCl₃ found no lower chloride (Los Alamos report LADC-5728).", "The moments on plutonium are the spins alone, without the orbital moment, which opposes the spin and is usually as large or larger. The real moments on plutonium, and their order, may be quite different, and in many such metals they vanish. With five 5f electrons plutonium's real moment is about 1 μB at most, and with six it is zero, so a larger spin here doesn't mean a larger real moment.", "Plutonium has no stable isotope, so this crystal is radioactive.", "The formation energy isn't corrected for spin–orbit coupling.", "r²SCAN+U can choose the wrong magnetic order, or give one to a crystal that really has none."], "caution": "Some of these results are doubtful; see the notes after them.", "values": {"formation_energy_eV_per_atom": -2.343, "energy_above_hull_meV_per_atom": 0, "band_gap_eV": 0.0, "states_at_fermi_level_per_eV_per_atom": 0.38, "unenhanced_sommerfeld_coefficient_mJ_per_K2_per_mol_of_atoms": 0.9, "density_g_per_cm3": 4.2, "volume_Å3_per_atom": 31.99, "magnetic_order": "ferromagnetic", "kind_of_order_is_decided_in_this_method": false, "net_moment_μB_per_formula_unit": 11.0, "band_gap_with_spin_orbit_eV": 0.0, "states_at_fermi_level_with_spin_orbit_per_eV_per_atom": 0.41, "dimensions_of_bonding": 3, "is_polar": false, "nearest_neighbours_Å": {"Li–Cl": 2.6, "Pu–Cl": 2.73, "Cs–Cl": 3.78}, "neighbours": {"Cs1": "12 Cl (6 at 3.83 and 6 at 3.84 Å) [CsCl₁₂ cuboctahedron]", "Cs2": "12 Cl (3 at 3.78, 6 at 3.83 and 3 at 3.92 Å) [CsCl₁₂ cuboctahedron]", "Li": "6 Cl at 2.60 Å [LiCl₆ octahedron]", "Pu": "6 Cl (3 at 2.73 and 3 at 2.82 Å) [PuCl₆ octahedron, angles 86 to 94°]", "Cl1": "2 Pu at 2.82 Å (180° apart) and 4 Cs (2 at 3.83 and 2 at 3.92 Å)", "Cl2": "1 Li at 2.60 Å, 1 Pu at 2.73 Å and 4 Cs (1 at 3.78, 2 at 3.83 and 1 at 3.84 Å)"}, "lowest_mixture_of_other_formulas": [{"formula": "Cs3PuCl6", "space_group": "C2/c", "share_of_atoms": 0.444, "formation_energy_eV_per_atom": -2.399, "structure_is_by_analogy": true}, {"formula": "Cs3Pu4Cl12", "space_group": "Im-3", "share_of_atoms": 0.422, "formation_energy_eV_per_atom": -2.348, "structure_is_from": "Alexandria"}, {"formula": "LiCl", "space_group": "Fm-3m", "share_of_atoms": 0.133, "formation_energy_eV_per_atom": -2.059, "structure_is_from": "the Materials Project"}], "energy_above_that_mixture_meV_per_atom": -11}, "structure": {"cell": {"a": 7.665, "c": 9.431}, "sites": [["Cs", "1a", 0, 0, 0], ["Cs", "2d", "1/3", "2/3", 0.3436], ["Li", "1b", 0, 0, 0.5], ["Pu", "2d", "1/3", "2/3", 0.8145], ["Cl", "3e", 0.5, 0, 0], ["Cl", "6i", 0.1594, 0.8406, 0.6604]], "relaxed_in": "r²SCAN+U (U = 1 eV on Pu)", "before_relaxation": {"source": "a calculated one from the Alexandria database", "space_group": "P-3m1", "cell": {"a": 7.702, "c": 9.495}, "sites": [["Cs", "1a", 0, 0, 0], ["Cs", "2d", "1/3", "2/3", 0.3463], ["Li", "1b", 0, 0, 0.5], ["Pu", "2d", "1/3", "2/3", 0.8188], ["Cl", "3e", 0.5, 0, 0], ["Cl", "6i", 0.1616, 0.8384, 0.6625]]}}, "notes_on_the_results": {"notes": ["Another state ties with parallel spins, which are shown by convention.", "Through its 6 Cl, Li shares corners with 6 Pu. Through its 6 Cl, Pu shares corners with 3 Li and 3 Pu (Pu–Cl–Pu 180°). That count leaves out Cs.", "The magnetic order is undecided, since the lowest states are too close to rank with confidence.", "An order of the f orbitals strains the crystal by up to 0.4% and shifts atoms by up to 0.02 Å, which is averaged out in the structure that is given.", "Occupations of the f shells' natural orbitals, out of 1 for each spin, with U = 1 eV on Pu: Pu, majority 1.00 × 2, 0.99 × 3, 0.51, 0.04 and minority 0.03 × 2, 0.02, 0.01 × 3, 0.00. These 5f orbitals are found without spin–orbit coupling, which would mix them, so the real states are combinations of them.", "The electrons with a U may settle in several states, and this is the lowest that a search found in this cell. The orbitals with a U have less symmetry than the starting structure, and the atoms were free to follow.", "Any gap is under 0.05 eV. Its Fermi level lies about 0.2 eV above a gap of about 0.9 eV, with 1 electron between them for every 15 atoms, and about 0.2 eV below a gap of about 0.5 eV, with 1 hole between them for every 15 atoms.", "The crystal comes out as a metal with its U, which suits insulators: a U favours moments, and an order of charges or orbitals that would open a gap can be missed."]}, "run_times": {"relaxation_and_ground_state": ["The learned potential PET-OMat, first guess at the structure, which DFT may not use (15 atoms): 7 s on 4 vCPUs (Intel Xeon).", "r²SCAN+U single point, 6 runs (15 atoms, spin-polarised): from 53 s to 2.8 min (both of those: 18 k-points) on 4 vCPUs (Intel Xeon), summing to 8.7 min.", "r²SCAN+U single point, 16 runs (spin-polarised): from 29 s (15 atoms, 60 k-points, light settings) to 5.5 min (30 atoms, 128 k-points) on 16 vCPUs, summing to 19 min.", "r²SCAN+U search for the lowest filling of the orbitals, 3 runs (15 atoms, 9 k-points, spin-polarised, light settings): 56 s to 4.0 min each on 4 vCPUs (Intel Xeon), summing to 8.2 min.", "r²SCAN+U relaxation, 5 runs (15 atoms, spin-polarised): from 3.7 min (256 k-points, 2 steps) to 6.6 min (90 k-points, 7 steps) on 16 vCPUs, summing to 26 min.", "r²SCAN+U single point with band energies, 2 runs (15 atoms, 256 k-points, spin-polarised): 2.3 min (bands at 30 k-points) and 5.2 min (bands at 154 k-points) on 16 vCPUs (Intel Xeon).", "r²SCAN+U single point with density of states (15 atoms, 36 k-points, 288-point k-mesh for the density of states, spin-polarised): 55 s on 16 vCPUs (Intel Xeon).", "r²SCAN+U+SOC single point with density of states (15 atoms, 36 k-points, 288-point k-mesh for the density of states): 18 min on 16 vCPUs (Intel Xeon).", "Together these used 20 vCPU-hours."]}}